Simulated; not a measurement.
{"formula": "ZrB2", "space_group": "P6/mmm", "property": "relaxed structure and ground state", "method": {"name": "PBEsol", "program": "dft", "in_general": "The crystal is relaxed with density functional theory in a plane-wave PAW code, using PBEsol, a GGA functional, with spin. DFT starts from a learned potential's guess (PET-MAD or PET-OMat) where that lies near the starting structure, and from the starting structure too where the guess goes far. A few collinear magnetic orders are tried wherever a moment survives, and the relaxation keeps the starting symmetry unless such an order lowers it. All this is at 0 K, for perfectly ordered crystals, without zero-point energy, spin–orbit coupling, a Hubbard U or long-range dispersion forces."}, "structure": {"cell": {"a": 3.155, "c": 3.506}, "sites": [["Zr", "1a", 0, 0, 0], ["B", "2d", "1/3", "2/3", 0.5]], "relaxed_in": "PBEsol", "starting_structure": "a measured one from the Crystallography Open Database", "before_relaxation": {"space_group": "P6/mmm", "cell": {"a": 3.165, "c": 3.52}, "sites": [["Zr", "1a", 0, 0, 0], ["B", "2d", "1/3", "2/3", 0.5]]}}, "values": {"volume_Å3_per_atom": 10.07, "density_g_per_cm3": 6.2, "formation_energy_eV_per_atom": -1.083, "band_gap_eV": 0.0, "magnetic_order": "none"}, "measured": ["Measured at an unlisted temperature: a = 3.165 Å and c = 3.520 Å (Inorganic Materials (USSR) 8, 669, 1972; COD 1510856). The relaxed volume is 1.0% smaller."], "notes_on_the_results": {"notes": ["Relaxed ZrB₂: space group P6/mmm, 3 atoms in the primitive cell, 10.07 Å³ per atom, 6.20 g/cm³", "Neighbours: Zr has 12 B at 2.53 Å and 8 Zr (6 at 3.15 and 2 at 3.51 Å). B has 3 B at 1.82 Å and 6 Zr at 2.53 Å.", "Formation energy: −1.083 eV per atom, from hcp Zr (space group P6_3/mmc) and α-rhombohedral B (space group R-3m).", "Magnetism: no moments. No lower state came from starting with parallel spins.", "Band gap (PBEsol): none, so it is a metal. Its electrons could fill whole bands, but these overlap the next by at least 1.14 eV. The density of states at the Fermi level, averaged over about 0.1 eV, is 0.09 per eV per atom."]}, "run_times": {"this_calculation": ["PBEsol single point, 4 runs (3 atoms): from 1 s (1,210 k-points, light settings) to 2 s (1,210 k-points, spin-polarised, light settings) on 4 vCPUs (AMD EPYC), summing to 7 s.", "PBEsol relaxation, 2 runs (3 atoms): 3 s (1,584 k-points, 5 steps) and 11 s (8,379 k-points, 6 steps) on 4 vCPUs (AMD EPYC).", "PBEsol single point with band energies (3 atoms, 1,617 k-points, bands at 500 k-points): 2 s on 4 vCPUs (AMD EPYC).", "Together these used 92 vCPU-seconds."]}}